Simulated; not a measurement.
{"formula": "CaMg3O4", "space_group": "Cmmm", "property": "effective masses", "method": {"name": "r²SCAN without spin–orbit coupling or phonons, as the bare bands' conductivity masses, averaged over each edge's carriers at 300 K", "program": "The DFT code and BoltzTraP2 26.3.1", "known_error": "In our tests against HSE06 with spin–orbit coupling, r²SCAN's mean masses were 8% off for the electrons of 12 semiconductors and 13% off for the holes of nine, which were mostly too light."}, "notes": ["A carrier's mass is the harmonic mean over directions.", "The distance to the next band is the least at one k-point, among the states within 0.1 eV of the edge.", "The remaining notes are on the crystal's structure and ground state.", "The gap in r²SCAN is typically 20 to 30% too narrow, by our tests."], "structure": {"cell": {"a": 6.194, "b": 8.747, "c": 3.089}, "sites": [["Ca", "2a", 0, 0, 0], ["Mg", "2b", 0.5, 0, 0], ["Mg", "4f", 0.25, 0.25, 0.5], ["O", "4h", 0.268, 0, 0.5], ["O", "4i", 0, 0.2588, 0]], "relaxed_in": "r²SCAN", "starting_structure": "a calculated one from the Alexandria database"}, "values": {"electron_mass_mₑ": 0.37, "electron_masses_by_direction_mₑ": {"along c": 0.37, "along a": 0.37, "along b": 0.37}, "electron_density_of_states_mass_mₑ": 0.37, "effective_density_of_conduction_states_at_300_K_per_cm3": 5.6e+18, "conduction_bottom_at": "Γ", "distance_to_the_next_conduction_band_eV": 1.08, "hole_mass_mₑ": 1.7, "hole_masses_by_direction_mₑ": {"along a": 0.89, "along b": 3.2, "along c": 3.2}, "hole_density_of_states_mass_mₑ": 2.1, "effective_density_of_valence_states_at_300_K_per_cm3": 7.5e+19, "valence_top_at": "Γ", "distance_to_the_next_valence_band_eV": 0.01}, "ground_state": {"method": "r²SCAN", "program": "dft", "energy_above_hull_meV_per_atom": 97, "magnetic_order": "none"}, "run_times": {"this_property": ["r²SCAN single point with band energies, 6 runs (8 atoms, 120 k-points): from 5 s (bands at 40 k-points) to 11 s (bands at 320 k-points) on 4 vCPUs (AMD EPYC), summing to 53 s.", "BoltzTraP2, band interpolation and Boltzmann transport (8 atoms, 4 bands, 508 irreducible k-points): 32 s on 4 vCPUs (Intel Xeon).", "Together these used 5.7 vCPU-minutes."]}}